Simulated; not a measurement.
{"formula": "BaGeO3", "space_group": "P2_12_12_1", "property": "elastic stiffness", "method": {"name": "r²SCAN, from the stresses under strains of about 1% with the atoms relaxed, at 0 K", "program": "dft", "known_error": "In our tests of r²SCAN on semiconductors and insulators without moments, the bulk modulus was typically 6% from the measured one (167 crystals), and the shear modulus 4%, mostly too high (57)."}, "notes": ["The constants are the independent ones, in Voigt's notation, with x along a and y in the plane of a and b.", "The first three moduli are a polycrystal's, as Hill's means of Reuss's and Voigt's bounds, and they give the sound speeds and the Debye temperature. The hydrostatic bulk modulus is a single crystal's, in the limit of zero pressure. The minimum conductivity is Cahill's estimate of what vibrations alone would carry in the same solid fully disordered, at high temperature, and isn't the crystal's.", "An elastically stable crystal can still have unstable vibrations.", "The remaining notes are on the crystal's structure and ground state.", "A real form can lie above another if it is made at high pressure or temperature. DFT can also misrank two forms, as r²SCAN puts rutile above anatase, and hcp Co above bcc.", "The gap in r²SCAN is typically 20 to 30% too narrow, by our tests."], "structure": {"cell": {"a": 4.625, "b": 5.733, "c": 12.88}, "sites": [["Ba", "4a", 0.2239, 0.1832, 0.3606], ["Ge", "4a", 0.1745, 0.8072, 0.5761], ["O", "4a", 0.2096, 0.2864, 0.9491], ["O", "4a", 0.2371, 0.1025, 0.5884], ["O", "4a", 0.2446, 0.6154, 0.6757]], "relaxed_in": "r²SCAN", "starting_structure": "a calculated one from the Materials Project"}, "values": {"bulk_modulus_GPa": 55.7, "shear_modulus_GPa": 26.1, "young_modulus_GPa": 67.8, "poisson_ratio": 0.3, "elastically_stable": true, "elastic_constants_GPa": {"C11": 97.3, "C12": 48.3, "C13": 33.0, "C22": 96.9, "C23": 35.3, "C33": 80.0, "C44": 17.9, "C55": 23.7, "C66": 41.8}, "density_g_per_cm3": 5.02, "hydrostatic_bulk_modulus_GPa": 55.1, "bulk_modulus_bounds_GPa": [55.1, 56.4], "shear_modulus_bounds_GPa": [25.1, 27.2], "universal_anisotropy_index": 0.44, "bulk_over_shear_modulus": 2.13, "young_moduli_along_x_y_z_GPa": [69.7, 67.7, 63.9], "linear_compressibilities_along_x_y_z_per_TPa": [5.1, 4.75, 8.3], "longitudinal_sound_speed_km_per_s": 4.25, "transverse_sound_speed_km_per_s": 2.28, "mean_sound_speed_km_per_s": 2.55, "debye_temperature_K": 295, "minimum_lattice_thermal_conductivity_W_per_m_K": 0.74}, "measured": ["Measured on BaGeO3 (hexagonal): density 4.73 g/cm³."], "ground_state": {"method": "r²SCAN", "program": "dft", "energy_above_hull_meV_per_atom": 15, "magnetic_order": "none"}, "notes_on_the_results": {"notes": ["The remaining notes are on the crystal's structure and ground state.", "The crystal lies 15 meV per atom above another structure of this formula, one from OQMD in space group C2/c."]}, "run_times": {"this_property": ["r²SCAN relaxation in a fixed cell for the elastic constants, 7 runs (20 atoms, 60 k-points): from 28 s (5 steps) to 1.8 min (6 steps) on 16 vCPUs, summing to 7.5 min."]}}